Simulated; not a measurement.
{"material": "amorphous SiO₂/largely crystalline HfO₂ with an oxide layer of 50% Ca and 50% Ce, at 10.9×10¹⁴ cations/cm²", "family": "thinner and thicker dipole layers between amorphous silica and largely crystalline hafnia", "design": {"dopant": "Ca", "codopant": "Ce", "share": 50, "cations": 12}, "added_cations_1e14_per_cm2": {"Ca": 5.44, "Ce": 5.44}, "method": "Learned potentials made this structure. NEP89 quenched the two films, and PET-MAD relaxed them, and then, with every mass set to 25 u, melted the middle of the stack at 5000 K, held it at 3200 K for 4.5 ps, cooled it to 1400 K in 9 ps and then to 100 K, and relaxed it. r²SCAN at 500 eV (PAW, Γ point, dipole correction) then relaxed it for up to 12 steps, towards 0.12 eV/Å. Atoms tagged 0 stayed where the potentials put them, and those tagged 2 moved as one body. The undoped stacks' and crystalline oxides' values were calculated beforehand in the DFT code, with the same PAW files. A threshold shift is the vacuum step of a blank, which is the same stack with a layer of HfO₂, less this stack's. The blank's layer has as many cations as this one. What HSE06 adds to the blank is taken from a blank with eight. No cell was tested for whether bonds still join the silica to the hafnia.", "check_against_measurements": "At this dose the method failed its check. With La, Al and Y, mean shifts from the blank were 0.37 V off, where predicting no shift gives 0.29, though the three came out in the measured order. From the stack with no layer, which wasn't the check's zero, they were 0.20 V off. The measured values were interpolated or scaled from other doses, and the other elements and quantities are unchecked at this one. No measured shift was compared for Ca. No measured shift was compared for Ce.", "limits": "There is no silicon channel, gate metal or fixed charge, and the layer was put at the interface by hand. The potentials have no explicit long-range electrostatics. PET-MAD's energies favour large dipoles more than r²SCAN's do, so it probably exaggerates differences between layers. The slab's free faces can set its gap. The melt's height is fixed by an assumed volume for each oxide, which the added thickness mostly repeats.", "note": "This is one small glass. Its step scatters from glass to glass by 0.6 to 1.2 V, depending on the layer, so only the mean of many is a prediction. A state's shares are as the DFT code divides it among the atoms, and another division would give other shares.", "zero_of_the_shifts": "The blank only adds HfO₂ to HfO₂, which should shift nothing, yet its vacuum step lies 0.41 ± 0.05 V from that of the stack with no layer, for an unknown cause. So the zero of these shifts is unsure by about that much, and those from the blank were mostly more negative than the measured ones.", "threshold_shift_of_all_cells_V": {"mean": -0.842, "standard_error": 0.06, "cells": 122, "mean_from_the_stack_with_no_layer": -0.416}, "r2SCAN": {"vacuum_step_hafnia_less_silica_eV": -1.53, "slab_gap_eV": 1.455, "highest_filled_state_shares": {"Si": 0.0, "O": 0.94, "Hf": 0.03, "Ca": 0.02, "Ce": 0.01}, "lowest_empty_state_shares": {"Si": 0.0, "O": 0.03, "Hf": 0.0, "Ca": 0.0, "Ce": 0.97}, "threshold_shift_V": -0.314, "largest_force_left_eV_per_angstrom": 0.116, "dopants": {"Ca": {"effective_coordination_number": 5.23, "oxygen_bond_angstrom": 2.346, "share_of_its_oxygens_on_Si": 0.63, "share_of_its_oxygens_on_Hf": 0.2}, "Ce": {"effective_coordination_number": 4.55, "oxygen_bond_angstrom": 2.207, "share_of_its_oxygens_on_Si": 0.52, "share_of_its_oxygens_on_Hf": 0.3}}, "Si_O_Si_bridges": 39, "oxygens_on_one_Si": 18, "O_O_bonds": 0}, "structure_from_the_learned_potentials": {"cell_angstrom": [10.5, 10.5, 31.0], "elements": "Si O O O O Si O Si O O O O O O O O Si O O O O Si Si O Si Si Si Si O O O O O O O O O Si O O O Si Si O O O Si O Si Si Si Si O O Si O O O O O O O Si Si O O Si Si O Si O O Hf O O O Hf O O Hf O Hf Hf Hf O O O Hf Hf Hf O O O O O O O O O O O Hf O Hf Hf O O O Hf Hf O Hf O Hf O O O O O Hf Hf O O O O O Hf O O O O Hf Hf O Hf O O O O O O O Hf Hf O O Ca O O O O Ce O Ce O O O Ca O O O Ca O Ca O Ca O Ca Ce Ce Ce O O Ce", "tags": "111110011001101000000000011101110111111111001001100110110110101100000001212111111121211212121212122122221121111111212222212221112212211122221222111111111111111111111111111111", "positions_angstrom": [[2.893, 0.68, 11.349], [6.416, 1.815, 13.166], [1.611, 9.174, 18.238], [2.868, 0.016, 12.831], [4.275, 0.237, 10.668], [8.188, 0.898, 7.097], [1.486, 5.811, 5.448], [2.34, 3.263, 12.809], [10.493, 5.245, 11.843], [5.612, 6.841, 7.444], [10.018, 4.666, 8.707], [6.386, 3.612, 11.145], [1.766, 4.2, 15.945], [2.063, 1.444, 8.068], [7.435, 7.58, 14.278], [3.98, 1.221, 6.119], [5.26, 0.381, 6.69], [0.76, 6.857, 7.763], [5.217, 0.581, 8.29], [10.128, 4.132, 6.201], [8.543, 2.496, 7.423], [6.962, 6.324, 8.243], [1.515, 7.2, 6.357], [6.756, 0.891, 6.284], [4.861, 9.972, 9.398], [1.481, 5.838, 11.559], [9.299, 0.475, 10.952], [5.773, 9.482, 16.902], [9.312, 0.175, 6.122], [8.557, 3.389, 12.528], [9.948, 7.901, 13.672], [1.706, 7.23, 12.32], [3.102, 7.544, 6.57], [8.874, 9.429, 10.542], [3.573, 5.65, 15.008], [2.83, 2.282, 11.596], [6.251, 9.35, 9.986], [9.05, 4.937, 12.45], [1.794, 0.085, 10.294], [10.166, 1.257, 9.755], [6.339, 5.644, 9.566], [7.21, 2.499, 11.996], [1.259, 4.335, 6.161], [4.125, 8.691, 8.705], [1.667, 5.808, 9.967], [7.865, 5.227, 7.377], [2.407, 1.551, 6.437], [1.878, 2.926, 18.23], [1.036, 4.09, 17.44], [0.943, 5.465, 8.584], [9.067, 4.085, 7.456], [7.74, 9.166, 9.402], [7.957, 1.38, 11.076], [0.387, 9.993, 7.987], [8.906, 7.056, 14.531], [5.955, 0.446, 16.125], [1.448, 0.438, 5.741], [10.077, 3.438, 17.211], [4.534, 9.751, 17.92], [7.754, 7.709, 8.676], [10.127, 0.329, 12.336], [8.077, 10.421, 8.442], [6.464, 5.246, 11.125], [3.339, 4.093, 15.432], [0.643, 8.482, 5.804], [5.111, 9.277, 6.365], [0.287, 9.986, 6.364], [4.492, 8.036, 7.249], [2.027, 2.975, 5.704], [0.948, 0.635, 8.988], [1.867, 4.512, 7.664], [7.969, 5.729, 11.574], [8.327, 9.653, 24.014], [8.533, 2.583, 21.839], [4.446, 9.646, 25.5], [8.862, 6.157, 21.797], [9.889, 0.875, 21.307], [8.127, 2.756, 15.498], [8.493, 0.918, 19.777], [2.395, 6.107, 19.688], [3.445, 6.348, 18.055], [4.765, 7.865, 21.416], [0.492, 0.892, 25.111], [2.079, 9.653, 20.168], [7.212, 0.904, 23.731], [0.777, 7.465, 20.158], [4.32, 3.477, 16.537], [5.744, 0.899, 25.124], [7.38, 6.123, 20.112], [3.084, 6.137, 24.02], [5.858, 9.686, 21.513], [1.637, 9.639, 25.538], [6.148, 7.806, 19.864], [4.446, 6.141, 25.502], [0.528, 2.531, 21.722], [1.639, 6.137, 25.539], [6.097, 4.482, 19.834], [6.892, 6.153, 25.552], [1.642, 2.638, 25.538], [7.158, 2.772, 17.963], [4.496, 4.397, 23.536], [0.495, 7.89, 25.115], [4.493, 0.894, 23.539], [0.494, 4.39, 25.114], [1.999, 2.726, 20.317], [3.327, 2.63, 21.901], [4.45, 2.649, 25.493], [3.3, 0.952, 19.866], [7.255, 2.672, 20.043], [9.856, 8.029, 21.45], [5.286, 8.304, 15.907], [4.71, 0.902, 21.397], [3.367, 6.106, 21.785], [9.87, 4.237, 21.46], [9.739, 0.904, 23.527], [5.846, 2.637, 21.57], [9.744, 7.898, 23.531], [4.497, 7.889, 23.542], [9.697, 9.653, 25.485], [5.743, 4.399, 25.126], [8.33, 6.153, 24.02], [0.932, 5.601, 18.053], [7.215, 7.901, 23.734], [6.892, 2.651, 25.546], [6.889, 9.651, 25.543], [8.536, 9.652, 21.777], [4.754, 4.433, 21.429], [5.962, 6.131, 21.704], [1.966, 0.89, 23.723], [9.698, 6.148, 25.493], [3.496, 4.256, 19.848], [8.328, 2.654, 24.015], [3.082, 9.64, 24.021], [1.058, 4.629, 20.519], [7.179, 9.639, 19.939], [3.06, 0.933, 16.367], [9.741, 4.401, 23.53], [1.97, 7.888, 23.73], [7.214, 4.406, 23.736], [1.966, 4.389, 23.725], [0.818, 0.953, 19.797], [9.7, 2.649, 25.487], [5.745, 7.897, 25.129], [3.082, 2.641, 24.016], [3.446, 3.142, 14.073], [9.83, 0.654, 15.723], [5.215, 5.173, 17.784], [9.48, 6.818, 16.038], [9.641, 9.747, 17.835], [3.347, 9.736, 21.898], [0.587, 9.662, 21.565], [8.204, 4.523, 16.613], [6.343, 5.284, 15.602], [5.536, 6.609, 14.28], [7.117, 9.451, 17.817], [9.096, 5.457, 14.015], [0.918, 3.03, 13.414], [0.947, 0.752, 17.393], [8.658, 7.957, 19.815], [5.476, 5.932, 12.191], [7.506, 5.942, 18.085], [3.166, 8.223, 16.902], [1.804, 8.354, 15.009], [1.294, 6.159, 14.552], [3.32, 8.003, 20.048], [4.675, 1.088, 14.223], [2.499, 4.804, 12.293], [9.665, 1.951, 13.932], [8.208, 1.055, 16.881], [10.165, 7.902, 17.987], [4.333, 1.492, 17.731], [8.633, 4.305, 19.926], [5.96, 0.947, 19.668], [1.076, 9.205, 13.302]]}, "structure_after_r2SCAN": {"cell_angstrom": [10.5, 10.5, 31.0], "elements": "Si O O O O Si O Si O O O O O O O O Si O O O O Si Si O Si Si Si Si O O O O O O O O O Si O O O Si Si O O O Si O Si Si Si Si O O Si O O O O O O O Si Si O O Si Si O Si O O Hf O O O Hf O O Hf O Hf Hf Hf O O O Hf Hf Hf O O O O O O O O O O O Hf O Hf Hf O O O Hf Hf O Hf O Hf O O O O O Hf Hf O O O O O Hf O O O O Hf Hf O Hf O O O O O O O Hf Hf O O Ca O O O O Ce O Ce O O O Ca O O O Ca O Ca O Ca O Ca Ce Ce Ce O O Ce", "tags": "111110011001101000000000011101110111111111001001100110110110101100000001212111111121211212121212122122221121111111212222212221112212211122221222111111111111111111111111111111", "positions_angstrom": [[2.815, 0.519, 11.359], [6.276, 1.739, 13.051], [1.332, 8.841, 18.21], [2.757, -0.191, 12.817], [4.234, 0.178, 10.686], [8.188, 0.898, 7.097], [1.486, 5.811, 5.448], [2.24, 3.156, 12.789], [10.455, 5.177, 11.91], [5.612, 6.841, 7.444], [10.018, 4.666, 8.707], [6.396, 3.492, 11.011], [1.61, 3.98, 15.939], [2.063, 1.444, 8.068], [7.265, 7.397, 14.319], [3.98, 1.221, 6.119], [5.26, 0.381, 6.69], [0.76, 6.857, 7.763], [5.217, 0.581, 8.29], [10.128, 4.132, 6.201], [8.543, 2.496, 7.423], [6.962, 6.324, 8.243], [1.515, 7.2, 6.357], [6.756, 0.891, 6.284], [4.861, 9.972, 9.398], [1.442, 5.759, 11.581], [9.313, 0.412, 10.942], [5.528, 9.198, 16.852], [9.312, 0.175, 6.122], [8.512, 3.241, 12.476], [9.804, 7.666, 13.672], [1.656, 7.122, 12.398], [3.102, 7.544, 6.57], [8.914, 9.37, 10.508], [3.416, 5.458, 15.04], [2.702, 2.116, 11.629], [6.257, 9.358, 9.99], [8.991, 4.794, 12.423], [1.764, -0.029, 10.248], [10.182, 1.255, 9.788], [6.318, 5.62, 9.539], [7.155, 2.379, 11.918], [1.259, 4.335, 6.161], [4.125, 8.691, 8.705], [1.619, 5.806, 9.99], [7.865, 5.227, 7.377], [2.407, 1.551, 6.437], [1.624, 2.61, 18.195], [0.806, 3.769, 17.376], [0.943, 5.465, 8.584], [9.067, 4.085, 7.456], [7.741, 9.162, 9.394], [7.93, 1.243, 11.056], [0.387, 9.993, 7.987], [8.737, 6.842, 14.528], [5.748, 0.118, 16.021], [1.448, 0.438, 5.741], [9.9, 3.058, 17.005], [4.273, 9.493, 17.84], [7.754, 7.709, 8.676], [10.118, 0.253, 12.343], [8.077, 10.421, 8.442], [6.442, 5.12, 11.059], [3.177, 3.896, 15.446], [0.643, 8.482, 5.804], [5.111, 9.277, 6.365], [0.287, 9.986, 6.364], [4.492, 8.036, 7.249], [2.027, 2.975, 5.704], [0.948, 0.635, 8.988], [1.867, 4.512, 7.664], [7.94, 5.597, 11.528], [8.047, 9.311, 23.973], [8.255, 2.249, 21.792], [4.166, 9.304, 25.459], [8.573, 5.824, 21.746], [9.613, 0.537, 21.276], [7.875, 2.399, 15.426], [8.213, 0.562, 19.769], [2.101, 5.76, 19.677], [3.14, 5.991, 18.041], [4.489, 7.528, 21.367], [0.212, 0.549, 25.07], [1.806, 9.338, 20.149], [6.932, 0.562, 23.69], [0.483, 7.111, 20.118], [4.154, 3.253, 16.544], [5.464, 0.557, 25.083], [7.116, 5.78, 20.076], [2.804, 5.795, 23.979], [5.571, 9.359, 21.445], [1.357, 9.297, 25.497], [5.871, 7.459, 19.814], [4.166, 5.798, 25.46], [0.248, 2.193, 21.69], [1.359, 5.794, 25.497], [5.825, 4.147, 19.751], [6.612, 5.81, 25.511], [1.362, 2.295, 25.496], [7.012, 2.412, 17.903], [4.216, 4.054, 23.495], [0.215, 7.547, 25.074], [4.213, 0.552, 23.498], [0.214, 4.047, 25.073], [1.72, 2.396, 20.293], [3.049, 2.276, 21.862], [4.17, 2.306, 25.452], [3.033, 0.627, 19.8], [7.002, 2.331, 19.996], [9.573, 7.693, 21.415], [5.063, 7.949, 15.937], [4.432, 0.583, 21.351], [3.087, 5.775, 21.74], [9.591, 3.896, 21.426], [9.459, 0.561, 23.486], [5.579, 2.31, 21.524], [9.464, 7.556, 23.49], [4.217, 7.546, 23.501], [9.417, 9.31, 25.444], [5.463, 4.057, 25.085], [8.05, 5.81, 23.978], [0.611, 5.244, 18.043], [6.935, 7.558, 23.693], [6.612, 2.308, 25.505], [6.609, 9.308, 25.502], [8.25, 9.303, 21.752], [4.486, 4.09, 21.381], [5.686, 5.786, 21.654], [1.686, 0.547, 23.682], [9.418, 5.805, 25.452], [3.212, 3.906, 19.832], [8.048, 2.311, 23.974], [2.802, 9.298, 23.98], [0.783, 4.292, 20.51], [6.909, 9.312, 19.901], [2.847, 0.74, 16.299], [9.461, 4.059, 23.489], [1.69, 7.545, 23.689], [6.934, 4.064, 23.694], [1.686, 4.046, 23.684], [0.546, 0.622, 19.768], [9.42, 2.307, 25.446], [5.465, 7.554, 25.088], [2.802, 2.298, 23.975], [3.324, 2.988, 14.064], [9.714, 0.328, 15.573], [5.016, 5.025, 17.707], [9.307, 6.585, 16.031], [9.385, 9.503, 17.752], [3.064, 9.415, 21.85], [0.304, 9.32, 21.522], [7.967, 4.168, 16.594], [6.184, 5.001, 15.537], [5.378, 6.37, 14.232], [6.855, 9.152, 17.785], [8.915, 5.251, 14.005], [0.806, 3.034, 13.411], [0.738, 0.435, 17.329], [8.394, 7.665, 19.76], [5.428, 5.738, 12.144], [7.302, 5.645, 18.053], [2.94, 7.882, 16.932], [1.584, 8.135, 15.094], [1.087, 5.95, 14.521], [3.041, 7.676, 20.007], [4.591, 0.976, 14.152], [2.47, 4.672, 12.225], [9.609, 1.856, 13.97], [8.018, 0.683, 16.743], [9.896, 7.619, 17.97], [4.095, 1.239, 17.714], [8.374, 3.964, 19.879], [5.676, 0.651, 19.604], [0.907, 9.068, 13.405]]}, "run_times": ["melt and quench of 2 cells with the learned potential PET-MAD, 64 runs (174 atoms): 2,897 to 6,172 s each on 4 vCPUs (AMD EPYC, Intel Xeon).", "r²SCAN relaxation, 128 runs (174 atoms): 492 to 6,508 s each on 16 vCPUs (AMD EPYC, Intel Xeon).", "HSE06 single point, 3 runs (174 atoms): 1,021 to 1,399 s each on 16 vCPUs (Intel Xeon)."]}